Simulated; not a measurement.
{"formula": "Ca2ScRh4Sb3", "space_group": "P-4m2", "property": "Bader charges", "method": {"name": "r²SCAN, with Bader's analysis of the density", "program": "our DFT code", "known_error": "In our tests on over 100 crystals, our DFT code's and VASP's mean charges of an element differed by 0.01 e in the median, and by about 0.3 e at most, in perchlorates, where our DFT code's match a calculation with all the electrons."}, "notes": ["Sites are numbered by element in the order of the structure's list, and are given only where an element's atoms differ by 0.05 e or more.", "A Bader charge is not an oxidation state: in a salt it's usually smaller, and in an alloy it also counts how the atoms share the space.", "Our own script averages the atoms' charges, and gives any maximum of the density on a bond between two like atoms of a non-metal or metalloid to those atoms.", "Electrons between the atoms, as in an electride, count as an atom's unless the density has a maximum there.", "The values leave out spin–orbit coupling."], "values": {"mean_charges_e": {"Ca": 1.42, "Sc": 1.5, "Rh": -0.97, "Sb": -0.16}, "charges_of_unlike_sites_e": {"Rh1": -0.59, "Rh2": -0.61, "Rh3": -1.34, "Sb1": -0.39, "Sb2": -0.04}, "mean_basin_volumes_Å3": {"Ca": 14.3, "Sc": 11.6, "Rh": 23.6, "Sb": 24.7}}, "structure": {"cell": {"a": 4.298, "c": 11.28}, "sites": [["Ca", "2g", 0, 0.5, 0.2585], ["Sc", "1a", 0, 0, 0], ["Rh", "1c", 0.5, 0.5, 0.5], ["Rh", "1d", 0, 0, 0.5], ["Rh", "2g", 0, 0.5, 0.8598], ["Sb", "1b", 0.5, 0.5, 0], ["Sb", "2g", 0, 0.5, 0.6327]], "relaxed_in": "r²SCAN", "starting_structure": "a calculated one from the Alexandria database"}, "ground_state": {"method": "r²SCAN", "program": "our DFT code", "energy_above_hull_meV_per_atom": 50, "magnetic_order": "none"}, "run_times": {"this_property": ["Our DFT code, r²SCAN single point with Bader charges (10 atoms, 384 k-points): 76 s on 4 vCPUs (Intel Xeon)."]}}